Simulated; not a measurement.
{"formula": "C2H10Cl2N2O", "space_group": "P2_1/c", "property": "orbital make-up of the electronic states", "method": {"name": "r²SCAN+rVV10, with Löwdin's projections of the states", "program": "our DFT code", "known_error": "In our tests on 61 crystals, our DFT code and VASP agreed within 0.05 eV on a centre and 1 point on a share nine times in ten, but another choice of orbitals often changes a share by 10 to 60% of itself, and typically moves a centre by 0.1 eV, or by 0.3 for an early metal's d and 0.7 for a metal's p."}, "notes": ["Our DFT code projects the states on free atoms' orbitals, made orthogonal by Löwdin's method, and our own script averages over energy, so counts and shares are approximate.", "A shell's centre is the mean energy of the middle 80% of its filled states, over all its element's atoms, and its marks are the means around their 10% and 90% points. Its count includes its share of the bonds, so a formally empty shell has one too.", "Energies are from the valence-band top, and states are counted down to −12 eV. A shell may have gaps between its marks, so its centre is a mean and needn't be a level. Weight in a distant band can pull a mark far out, and the centre too.", "The shares of the highest filled and the lowest empty state are means over any states that are degenerate with them. Those within 0.3 eV can differ, since a flatter band nearby can outweigh that state.", "The rest of the states lies in shells that aren't named, such as most elements' outer s, or in no orbital, as between the atoms.", "The remaining notes are on the crystal's structure and ground state.", "In a crystal of molecules, the gap in r²SCAN+rVV10 was typically 35 to 45% narrower than by G₀W₀ in our tests."], "caution": "Some of these results are doubtful; see the notes after them.", "values": {"filled_shells": {"C 2p": {"electrons_per_atom": 2.8, "centre_eV": -5.06, "lower_mark_eV": -8.4, "upper_mark_eV": -2.2}, "H 1s": {"electrons_per_atom": 0.5, "centre_eV": -6.07, "lower_mark_eV": -10.0, "upper_mark_eV": -2.3}, "O 2p": {"electrons_per_atom": 4.8, "centre_eV": -3.66, "lower_mark_eV": -8.0, "upper_mark_eV": -0.7}, "N 2p": {"electrons_per_atom": 3.5, "centre_eV": -7.89, "lower_mark_eV": -10.1, "upper_mark_eV": -4.0}, "Cl 3p": {"electrons_per_atom": 5.7, "centre_eV": -0.7, "lower_mark_eV": -1.5, "upper_mark_eV": -0.2}}, "shares_within_0.3_eV_of_the_valence_band_top_percent": {"Cl 3p": 91, "O 2p": 4, "C 2p": 2, "N 2p": 1, "H 1s": 1, "the rest": 1}, "shares_within_0.3_eV_of_the_conduction_band_bottom_percent": {"H 1s": 37, "N 2p": 14, "C 2p": 10, "Cl 3p": 1, "O 2p": 1, "the rest": 37}, "shares_of_the_highest_filled_state_percent": {"Cl 3p": 96, "N 2p": 2, "C 2p": 1, "H 1s": 1, "the rest": 1}, "shares_of_the_lowest_empty_state_percent": {"H 1s": 44, "C 2p": 11, "N 2p": 7, "Cl 3p": 1, "the rest": 38}}, "structure": {"cell": {"a": 10.188, "b": 8.414, "c": 7.427, "beta": 103.14}, "sites": [["C", "4e", 0.1961, 0.0381, 0.0726], ["C", "4e", 0.2822, 0.1146, 0.9562], ["H", "4e", 0.1168, 0.1191, 0.0919], ["H", "4e", 0.1243, 0.0199, 0.3937], ["H", "4e", 0.1394, 0.6661, 0.8085], ["H", "4e", 0.1515, 0.5719, 0.5088], ["H", "4e", 0.2202, 0.1213, 0.8156], ["H", "4e", 0.2565, 0.6019, 1.0022], ["H", "4e", 0.3262, 0.0946, 0.3335], ["H", "4e", 0.3476, 0.5945, 0.7483], ["H", "4e", 0.3709, 0.0426, 0.9518], ["H", "4e", 0.4101, 0.2343, 0.6013], ["O", "4e", 0.3207, 0.2277, 0.5177], ["N", "4e", 0.1943, 0.5673, 0.8762], ["N", "4e", 0.2784, 0.5042, 0.7606], ["Cl", "4e", 0.0353, 0.6719, 0.1497], ["Cl", "4e", 0.4235, 0.6889, 0.1922]], "relaxed_in": "r²SCAN+rVV10", "starting_structure": "a measured one from the Crystallography Open Database"}, "ground_state": {"method": "r²SCAN+rVV10", "program": "our DFT code", "energy_above_hull_meV_per_atom": 221, "magnetic_order": "none"}, "notes_on_the_results": {"notes": ["What a shell has below the lowest energy that is counted, as in the 2s bands of N, O and F, is left out, so its count can be short. That limit may run through a band here, so the marks and centres of N 2p may depend on it."]}, "run_times": {"this_property": ["Our DFT code, r²SCAN+rVV10 single point with density of states (68 atoms, 36 k-points, 336-point k-mesh for the density of states): 76 s on 16 vCPUs (AMD EPYC)."]}}